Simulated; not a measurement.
{"formula": "Cd(CH4N2S)2(SCN)2·2H2O", "space_group": "P-1", "property": "point defect", "of": {"defect": "Si on N's site", "site": ["N", "2i", 0.3062, 0.1471, 0.0765]}, "method": {"name": "r²SCAN+rVV10 supercell at one k-point, searched from several starting structures in PBEsol, corrected for its size, and set against HSE06's band edges", "program": "VASP 6.6.1, with our DFT code for the band edges and the permittivity, and pydefect 0.10.1 for the correction", "known_error": "Twenty-four acceptors' levels were 0.26 eV from measured ones on average, and mostly too deep; formation energies were 0.5 eV off for Schottky and Frenkel pairs, nearly all in halides, and a like calculation of neutral oxygen vacancies was 0.8 eV off."}, "notes": ["Charges from +3 to −1 were calculated, in a supercell of 116 atoms whose images lie 10.3 Å apart. There, at one mean-value k-point, away from Γ, VASP relaxed 17 defect structures with PBEsol, and then, with r²SCAN+rVV10, the best at each charge that the defect held. A relaxation stops, often at its first step in the second functional, once it is predicted to gain under 4 meV more in the first or 8 meV in the second, and that gain is counted. One that runs out of steps may have up to 50 meV left. The size correction (after Kumagai and Oba) uses a static permittivity of 4.7 to 6.5 by axis. Of three sites it is on the one that is lowest at a charge of −1, by 0.25 and 0.41 eV in PBEsol. Its other charges were started only there, and on another site its levels may differ.", "Only the nearest neighbours are listed, so longer bonds may be left out.", "The remaining notes are on the crystal's structure and ground state.", "The gap in r²SCAN+rVV10 is typically 20 to 30% too narrow, by our tests."], "caution": "Some of these results are doubtful; see the notes after them.", "structure": {"cell": {"a": 5.76, "b": 7.15, "c": 8.66, "alpha": 75.14, "beta": 77.95, "gamma": 89.74}, "sites": [["Cd", "1a", 0, 0, 0], ["C", "2i", 0.0767, 0.2039, 0.5646], ["C", "2i", 0.4949, 0.2272, 0.0258], ["O", "2i", 0.3088, 0.5721, 0.6831], ["N", "2i", 0.1527, 0.8458, 0.4002], ["N", "2i", 0.1701, 0.3281, 0.4224], ["N", "2i", 0.3062, 0.1471, 0.0765], ["H", "2i", 0.0651, 0.3797, 0.3423], ["H", "2i", 0.2255, 0.9452, 0.2947], ["H", "2i", 0.2567, 0.7861, 0.4793], ["H", "2i", 0.2858, 0.593, 0.7922], ["H", "2i", 0.3061, 0.4312, 0.6999], ["H", "2i", 0.3475, 0.3639, 0.39], ["S", "2i", 0.2424, 0.6621, 0.0414], ["S", "2i", 0.2591, 0.1133, 0.6981]], "relaxed_in": "r²SCAN+rVV10", "starting_structure": "a measured one from the Crystallography Open Database"}, "values": {"stable_charges": null, "transition_levels": null, "formation_energy_with_fermi_level_at_valence_band_top_eV": null, "formation_energy_with_fermi_level_in_mid_gap_eV": null}, "ground_state": {"method": "r²SCAN+rVV10", "program": "our DFT code", "energy_above_hull_meV_per_atom": 88, "magnetic_order": "none"}, "notes_on_the_results": {"notes": ["The band edges are HSE06's, by our DFT code, 4.7 eV apart. Aligned by the mean electrostatic potential, HSE06's valence-band top lies 0.42 eV below r²SCAN+rVV10's, and its conduction-band bottom 0.37 eV above r²SCAN+rVV10's, whose gap is 3.94 eV with the supercell's settings. Unless it is said below, a deep level stays put while those edges move, so its depth changes by that edge's shift.", "The defect's levels aren't settled, since at a charge of +3 the whole cell rearranged.", "The study goes on without counting those runs of the defect, so none of the numbers below is settled. That leaves no calculated state at a charge of +3, though one there may be stable. It may lie far lower, so any formation energy below may be far too high, and any charge beyond those that were calculated is a guess. As the Fermi level rises through the gap, the defect's charge goes from +2 to +1, then −1. (+2/+1) lies 0.62 eV above the valence-band top and 4.11 eV below the conduction-band bottom. (+1/−1) isn't settled: at a charge of 0, the search for a trapped hole found only one that has at most a quarter of its orbital on any one atom, and whose depth this method can't give. Such a carrier can still be a small polaron that one atom shares with its neighbours. By r²SCAN or r²SCAN+rVV10, with the self-interaction taken out, most that we examined had over two thirds of their orbital on seven atoms. Whatever that state's energy, the charges +1 and −1 cross 2.12 eV above the valence-band top and 2.61 eV below the conduction-band bottom, so the acceptor level is at least that deep. The charge of +1 may not be stable at all, since the state at a charge of 0 may lie lower.", "At a charge of −1, it has 1 C at 1.67 Å, where N had 1 C at 1.17 Å, and lies 0.6 Å off the site. At a charge of +1, it has 1 C at 1.73 Å, where N had 1 C at 1.17 Å, and lies 0.9 Å off the site, and one C atom has moved 1.0 Å away from the defect's site. At a charge of +2, with one unpaired electron and 81% of the atoms' spin on one S, one Si and one C, it has 1 C at 1.82 Å, where N had 1 C at 1.17 Å, and lies 1.0 Å off the site, and one C atom has moved 1.1 Å away from the defect's site.", "Formation energy, not settled: 8.50 eV with the Fermi level in mid-gap (6.01 eV at the valence-band top and 6.14 eV at the conduction-band bottom), with chemical potentials, counted from the elements at 0 K, of −4.51 eV for Si and −0.02 eV for N, in equilibrium with elemental C, elemental S, solid C₃H₆N₆, solid (NH₄)₂S₅ from the Materials Project, solid NH₄CH₂O₂N from the Materials Project and solid SiO₂ from the Materials Project. By these energies the crystal can't form from H₂, N₂ and O₂ at 1000 K and 1 bar (−0.71 eV for H, −1.03 eV for N and −1.10 eV for O), so, of the growths that its competing phases allow, the one that needs the least of those gases is taken, whether or not it is the best. These energies put the crystal 86 meV per atom above its competing phases of other formulas, so it is taken as level with them, which narrows the chemical potentials' range or fixes them.", "At a charge of +3 and +1 at least one starting structure didn't settle, or rearranged the whole cell, and is left out.", "These further numbers aren't settled. A state at a charge of 0 isn't counted, since a carrier might trap itself more deeply. A state at a charge of +3 isn't counted, since the whole cell rearranged. If they are counted, then by r²SCAN+rVV10's own states, at +3, +2, +1, 0 and −1, (+1/0) lies 1.77 eV above the valence-band top, (0/−1) lies 2.26 eV below the conduction-band bottom and the uncounted state at a charge of +3 misses being stable by 0.24 eV. The formation energy in mid-gap is then 8.40 eV, under the conditions of growth that favour the defect most. At a charge of 0 the search for a trapped hole found one that is bound by 2.81 eV, but only 25% of it lies on its leading atom. The distortion that traps the hole costs 0.53 eV, so that its light would peak at 1.38 eV.", "The remaining notes are on the crystal's structure and ground state.", "Its volume ends 5% smaller than in the measured structure from which it began. The calculation leaves out thermal and zero-point expansion."]}, "run_times": {"this_property": ["Our DFT code, r²SCAN single point, 2 runs (29 atoms): 7 s (36 k-points) and 13 s (128 k-points) on 16 vCPUs (AMD EPYC).", "Our DFT code, r²SCAN single point with band energies, 4 runs (29 atoms, 36 k-points): from 8 s (bands at 45 k-points) to 11 s (bands at 71 k-points) on 16 vCPUs (AMD EPYC), summing to 38 s.", "Our DFT code, HSE06 single point with band energies (29 atoms, 18 k-points, bands at 5 k-points): 1.9 min on 16 vCPUs (AMD EPYC).", "Our DFT code, r²SCAN single point with band energies (29 atoms, 60 k-points, bands at 4 k-points): 8 s on 16 vCPUs (AMD EPYC).", "Our DFT code, r²SCAN DFPT Γ-point phonons, permittivity and Born charges with their ground state (29 atoms, 36 k-points, further k-points of its own for the field's response): 68 s on 16 vCPUs (AMD EPYC).", "pydefect, finite-size charge corrections, 27 runs: 1 to 12 s each on 4 vCPUs, summing to 97 s.", "Its runs, timed or not, include those on the perfect crystal, and any on an element, but not those behind its hull of competing phases."]}}